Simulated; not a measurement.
{"formula": "Cu2Au3", "space_group": "I4/mmm", "property": "electric field gradients and quadrupole couplings", "method": {"name": "r²SCAN", "program": "dft", "known_error": "These runs use's own PAW data, which differ from the ground state's."}, "notes": ["The gradients are for atoms at rest. Vzz is the tensor's principal value of largest size. A coupling is the size of eQVzz/h, for the isotope's tabulated quadrupole moment Q (Stone, IAEA, INDC(NDS)-0833, 2021). A site's number counts its element's sites in the structure's order.", "Spin–orbit coupling is left out, which can move the gradients at and beside Au. In our tests it moved some heavy elements' by next to nothing, and Bi's in Bi₂Se₃ by over half."], "caution": "Some of these results are doubtful; see the notes after them.", "values": {"sites": {"Cu": {"Vzz_1e21_V_per_m2": -0.72, "asymmetry": 0.0, "isotope": "63Cu", "quadrupole_coupling_size_MHz": 3.81, "highest_NQR_line_MHz": 1.91}, "Au1": {"Vzz_1e21_V_per_m2": 6.77, "asymmetry": 0.0, "Vzz_axis": "along c", "isotope": "197Au", "quadrupole_coupling_size_MHz": 89.6, "highest_NQR_line_MHz": 44.8}, "Au2": {"Vzz_1e21_V_per_m2": 3.58, "asymmetry": 0.0, "Vzz_axis": "along c", "isotope": "197Au", "quadrupole_coupling_size_MHz": 47.4, "highest_NQR_line_MHz": 23.7}}}, "structure": {"cell": {"a": 2.869, "c": 18.397}, "sites": [["Cu", "4e", 0, 0, 0.404], ["Au", "2a", 0, 0, 0], ["Au", "4e", 0, 0, 0.1909]], "relaxed_in": "r²SCAN", "starting_structure": "a calculated one from the Alexandria database"}, "ground_state": {"method": "r²SCAN", "program": "dft", "energy_above_hull_meV_per_atom": 0, "magnetic_order": "none"}, "notes_on_the_results": {"notes": ["At Au2, a coarser mesh of k-points changes the gradient by 6%.", "By Löwdin's projections in the DFT code, Au1's d orbitals hold 9.76 electrons, and dxy + dx²−y² − (dxz + dyz)/2 − dz² is −0.01, with z along the axis of Vzz; Au2's d orbitals hold 9.77 electrons, and dxy + dx²−y² − (dxz + dyz)/2 − dz² is −0.01, with z along the axis of Vzz. These counts move charge from anions to cations, so they compare only between sites with like neighbours, and to about 0.03 electron. A positive imbalance makes Vzz more positive, but uneven p orbitals, which aren't counted, often outweigh it.", "The gradient at Au1 and Au2 is less sure than the known error says. Those of linear gold(I) were 11 to 38% too small, and those of square-planar gold(III) up to 1.9 mm/s off, most of all where the measured one is near zero.", "At Cu, a coarser mesh of k-points may change the gradient by up to a quarter, or by 0.04 × 10²¹ V/m² where it is small."]}, "run_times": {"this_property": ["r²SCAN single point with electric field gradients (5 atoms, 5,400 k-points): 1.8 min on 4 vCPUs (Intel Xeon).", "r²SCAN single point with electric field gradients on a coarser k-mesh as a check (5 atoms, 2,592 k-points): 42 s on 4 vCPUs (Intel Xeon).", "r²SCAN single point (5 atoms, 1,152 k-points): 14 s on 4 vCPUs (AMD EPYC).", "Together these used 11 vCPU-minutes."]}}